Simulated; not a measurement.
{"material": "amorphous B₀.₅Ga₀.₅O₁.₂₉N₀.₁₄ on InGaP₂", "family": "amorphous insulators on silicon, germanium and other cubic channels", "design": {"channel": "InGaP2", "host": "Ga", "guest": "B", "share": 0.5, "nitrogen": 0.1}, "what": "one periodic stack of amorphous B₀.₅Ga₀.₅O₁.₂₉N₀.₁₄ and InGaP₂(001), with two interfaces", "formula": "Ga58In24B34N10O99P40", "method": "A stack is periodic, with two abrupt interfaces on InGaP₂(001), and has no native oxide, interlayer, hydrogen or fixed charge. Both of the channel's faces end in Ga and In. The insulator has just enough extra anions to take the electrons of the faces' cut bonds. The channel is an unstrained, ordered cell of eight atoms, and not a random alloy. The insulator was melted and quenched between the faces by the learned potential PET-MAD, with every mass set to 25 u, under restraints that keep the channel whole, its back bonds free of anions, the anions apart and the film unpolarised. Then r²SCAN relaxed it for up to about eight steps at one k-point, with the channel's inner planes held, and lined up the two sides by the potentials at their atoms. The insulator's edges are medians over 6 cells of the glass alone, which PET-MAD quenched and r²SCAN relaxed. They are from PBE0 with 1/ε∞ of exact exchange, in one snapshot of PET-MAD's zero-point and 300 K vibrations. The channel's edges are HSE06's at r²SCAN's lattice, with the valence edge raised as spin–orbit coupling raises r²SCAN's. The code is our DFT code, but for the channel's lattice and spin–orbit shift and the glass's ε∞, which are VASP's.", "check_against_measurements": {"summary": "This method failed its check, against internal photoemission from one group on 12 channels and photoemission from seven groups on silicon. Between channels, a change in the insulator's conduction edge over the channel's valence edge was 0.68 eV off (root mean square), where 0.5 was allowed and predicting no change gives 0.70. A change of insulator was 0.69 eV off for electrons, against 0.64, and 0.87 for holes, against 0.92. Without silica, both were about twice as far off as predicting no change. Against internal photoemission, the conduction edges of insulators other than silica lay 0.5 eV too low on silicon, on average, and 0.5 eV too high on germanium. Barriers for holes were 0.7 eV too high on average, and Al₂O₃'s and HfO₂'s on silicon 0.9 to 2.3 eV too high. Nine of the alloy channels weren't compared, SiGe among them. The channel's gap, which the barrier for electrons subtracts, is unchecked, as are the density, the permittivity and the bonds.", "properties": {}}, "caveats": ["The potential feels no long-range field, and it sets where the ions near the interface end up, and so the interface's dipole. Melting eight pairs again in r²SCAN moved their mean barriers by up to 0.7 eV, and the standard errors leave that out.", "A stack has a gap if r²SCAN gives it over 0.3 eV at its one k-point. The others are averaged in, and the mean is unsound if they are the majority.", "By our own rule, a cell is partly crystallised if its cations' strongest Bragg peak is over half a perfect crystal's. Glassy ones have 0.15 to 0.4 of it, and some lie between.", "The hybrid's gaps of these glasses can miss those of real films by about 2 eV either way. Silica's is 9.9 eV against a measured 8.9 (Afanas'ev and Stesmans, 2000)."], "this_stack": {"electron_barrier_ev": 2.23, "hole_barrier_ev": 2.348, "r2scan_gap_at_one_k_point_ev": 1.571}, "mean_of_all_stacks": {"electron_barrier_ev": 1.923, "hole_barrier_ev": 2.654, "percent_with_a_gap": 90.0}, "partly_crystallised": false, "strongest_bragg_peak_of_the_cations": 0.155, "mean_atom_of_the_channel_faces": {"bonds_to_insulator_anions": 2.312, "bonds_to_insulator_cations": 0.188, "bonds_along_the_face": 0.0, "share_with_under_four_bonds": 0.0}, "largest_force_left_ev_angstrom": 0.103, "quench_ps": 13.8, "structure_from_learned_potential": {"lattice_angstrom": [[11.355, 0.0, 0.0], [0.0, 11.355, 0.0], [0.0, 0.0, 36.261]], "sites_fractional": [["Ga", 0.9879, 0.997, 0.3811], ["In", 0.2128, 0.2195, 0.3934], ["Ga", 0.9837, 0.4848, 0.3929], ["In", 0.2725, 0.7787, 0.4015], ["Ga", 0.5088, 0.0134, 0.3894], ["In", 0.7659, 0.2527, 0.3993], ["Ga", 0.5295, 0.4994, 0.3817], ["In", 0.7452, 0.7665, 0.3921], ["P", 0.1097, 0.3733, 0.3543], ["P", 0.3812, 0.136, 0.354], ["P", 0.1228, 0.8673, 0.3538], ["P", 0.3831, 0.6294, 0.3568], ["P", 0.6315, 0.3594, 0.3497], ["P", 0.8756, 0.1335, 0.3489], ["P", 0.6087, 0.8768, 0.3505], ["P", 0.8883, 0.6327, 0.356], ["Ga", 0.998, 0.2514, 0.3124], ["In", 0.2534, 0.0013, 0.314], ["Ga", 0.0027, 0.748, 0.3141], ["In", 0.2489, 0.5019, 0.3156], ["Ga", 0.4998, 0.2513, 0.3127], ["In", 0.7466, 0.9996, 0.3124], ["Ga", 0.4969, 0.7479, 0.3136], ["In", 0.7567, 0.5045, 0.3141], ["P", 0.1144, 0.125, 0.274], ["P", 0.3856, 0.375, 0.274], ["P", 0.1144, 0.625, 0.274], ["P", 0.3856, 0.875, 0.274], ["P", 0.6144, 0.125, 0.274], ["P", 0.8856, 0.375, 0.274], ["P", 0.6144, 0.625, 0.274], ["P", 0.8856, 0.875, 0.274], ["Ga", 0.0, 0.0, 0.2349], ["In", 0.25, 0.25, 0.2349], ["Ga", 0.0, 0.5, 0.2349], ["In", 0.25, 0.75, 0.2349], ["Ga", 0.5, 0.0, 0.2349], ["In", 0.75, 0.25, 0.2349], ["Ga", 0.5, 0.5, 0.2349], ["In", 0.75, 0.75, 0.2349], ["P", 0.1144, 0.375, 0.1957], ["P", 0.3856, 0.125, 0.1957], ["P", 0.1144, 0.875, 0.1957], ["P", 0.3856, 0.625, 0.1957], ["P", 0.6144, 0.375, 0.1957], ["P", 0.8856, 0.125, 0.1957], ["P", 0.6144, 0.875, 0.1957], ["P", 0.8856, 0.625, 0.1957], ["Ga", 0.0, 0.25, 0.1566], ["In", 0.25, 0.0, 0.1566], ["Ga", 0.0, 0.75, 0.1566], ["In", 0.25, 0.5, 0.1566], ["Ga", 0.5, 0.25, 0.1566], ["In", 0.75, 0.0, 0.1566], ["Ga", 0.5, 0.75, 0.1566], ["In", 0.75, 0.5, 0.1566], ["P", 0.1144, 0.125, 0.1174], ["P", 0.3856, 0.375, 0.1174], ["P", 0.1144, 0.625, 0.1174], ["P", 0.3856, 0.875, 0.1174], ["P", 0.6144, 0.125, 0.1174], ["P", 0.8856, 0.375, 0.1174], ["P", 0.6144, 0.625, 0.1174], ["P", 0.8856, 0.875, 0.1174], ["Ga", 0.004, 0.9975, 0.0803], ["In", 0.2541, 0.2476, 0.0782], ["Ga", 0.0027, 0.502, 0.0797], ["In", 0.2554, 0.7438, 0.0761], ["Ga", 0.5045, 0.9967, 0.0785], ["In", 0.751, 0.2502, 0.08], ["Ga", 0.4978, 0.5044, 0.0801], ["In", 0.7537, 0.7495, 0.0779], ["P", 0.1336, 0.3974, 0.0422], ["P", 0.3875, 0.1148, 0.0378], ["P", 0.1203, 0.8806, 0.0398], ["P", 0.3993, 0.6209, 0.0353], ["P", 0.6206, 0.3869, 0.0442], ["P", 0.887, 0.1227, 0.0438], ["P", 0.635, 0.893, 0.0398], ["P", 0.8919, 0.6225, 0.0377], ["Ga", 0.0246, 0.2469, 0.0188], ["In", 0.2459, 0.0025, 0.9947], ["Ga", 0.9798, 0.7795, 0.0044], ["In", 0.2843, 0.4827, 0.992], ["Ga", 0.5194, 0.2456, 0.0104], ["In", 0.771, 0.0188, 0.9937], ["Ga", 0.5356, 0.7515, 0.0053], ["In", 0.7346, 0.5172, 0.0006], ["O", 0.4452, 0.2017, 0.4484], ["Ga", 0.9978, 0.1921, 0.7613], ["Ga", 0.6906, 0.9174, 0.8758], ["B", 0.9755, 0.4202, 0.8412], ["O", 0.9076, 0.5812, 0.5065], ["O", 0.7827, 0.1172, 0.934], ["O", 0.4494, 0.8961, 0.5989], ["Ga", 0.8855, 0.6248, 0.6333], ["O", 0.5427, 0.7171, 0.5781], ["O", 0.0507, 0.0438, 0.7581], ["Ga", 0.6118, 0.6242, 0.4524], ["Ga", 0.0307, 0.1685, 0.4572], ["N", 0.9805, 0.5124, 0.6589], ["B", 0.4261, 0.1711, 0.5531], ["N", 0.1408, 0.1264, 0.5875], ["O", 0.1592, 0.5324, 0.4977], ["O", 0.5289, 0.1154, 0.7103], ["O", 0.4647, 0.974, 0.9199], ["Ga", 0.0167, 0.4272, 0.7582], ["O", 0.9531, 0.3267, 0.485], ["B", 0.1947, 0.5425, 0.5351], ["B", 0.0004, 0.821, 0.7297], ["O", 0.4537, 0.0279, 0.7829], ["O", 0.917, 0.7553, 0.6647], ["O", 0.365, 0.371, 0.4906], ["O", 0.7233, 0.5283, 0.4747], ["Ga", 0.8851, 0.4712, 0.4665], ["O", 0.9712, 0.4406, 0.8046], ["B", 0.2484, 0.4379, 0.6405], ["O", 0.0616, 0.8771, 0.7005], ["Ga", 0.3118, 0.216, 0.4784], ["O", 0.6317, 0.0789, 0.4148], ["Ga", 0.3617, 0.9331, 0.4638], ["B", 0.9052, 0.4366, 0.5583], ["O", 0.918, 0.2962, 0.7327], ["B", 0.0874, 0.736, 0.8788], ["O", 0.9175, 0.4902, 0.8648], ["B", 0.5633, 0.1338, 0.6782], ["Ga", 0.0745, 0.1751, 0.9475], ["B", 0.8741, 0.918, 0.8493], ["O", 0.1022, 0.1168, 0.8581], ["B", 0.144, 0.5372, 0.46], ["O", 0.1798, 0.9874, 0.9399], ["O", 0.6437, 0.1658, 0.9884], ["B", 0.8635, 0.0682, 0.9091], ["O", 0.7941, 0.8285, 0.8481], ["Ga", 0.0824, 0.0359, 0.8102], ["O", 0.484, 0.2768, 0.5578], ["O", 0.5499, 0.9599, 0.8596], ["O", 0.2117, 0.3575, 0.9587], ["O", 0.1248, 0.5991, 0.5595], ["Ga", 0.657, 0.3074, 0.5441], ["O", 0.6342, 0.6031, 0.4031], ["O", 0.0592, 0.7825, 0.7597], ["O", 0.7203, 0.7703, 0.6843], ["O", 0.4738, 0.8402, 0.9679], ["O", 0.7088, 0.253, 0.5907], ["O", 0.0707, 0.1079, 0.4091], ["B", 0.9102, 0.3811, 0.9573], ["O", 0.6439, 0.8632, 0.9267], ["B", 0.6715, 0.7317, 0.6502], ["N", 0.9902, 0.3423, 0.5527], ["Ga", 0.7285, 0.0056, 0.5305], ["O", 0.4822, 0.0701, 0.5633], ["O", 0.4521, 0.3466, 0.975], ["O", 0.9892, 0.7617, 0.4819], ["O", 0.5694, 0.783, 0.6408], ["O", 0.7866, 0.3827, 0.9605], ["N", 0.047, 0.9302, 0.6129], ["O", 0.2954, 0.9855, 0.7157], ["O", 0.2719, 0.0516, 0.485], ["Ga", 0.6721, 0.1344, 0.4634], ["B", 0.262, 0.3055, 0.9299], ["Ga", 0.2202, 0.062, 0.8924], ["Ga", 0.0676, 0.8049, 0.6472], ["N", 0.3509, 0.0303, 0.8661], ["O", 0.8583, 0.9831, 0.5567], ["O", 0.0914, 0.6441, 0.9068], ["O", 0.2961, 0.4996, 0.5502], ["O", 0.8199, 0.6623, 0.919], ["Ga", 0.0273, 0.9021, 0.9358], ["B", 0.9537, 0.691, 0.5094], ["Ga", 0.9844, 0.8891, 0.5639], ["O", 0.1961, 0.211, 0.916], ["O", 0.609, 0.9043, 0.5554], ["B", 0.0163, 0.6357, 0.5734], ["O", 0.0022, 0.0046, 0.4707], ["O", 0.0662, 0.8472, 0.8901], ["O", 0.3067, 0.3462, 0.6568], ["O", 0.9629, 0.7296, 0.5468], ["O", 0.9686, 0.9214, 0.8252], ["B", 0.6536, 0.2067, 0.6169], ["B", 0.2325, 0.2298, 0.7683], ["O", 0.2294, 0.6128, 0.9567], ["O", 0.4692, 0.6079, 0.4727], ["N", 0.6059, 0.1599, 0.646], ["O", 0.6638, 0.676, 0.9817], ["O", 0.1195, 0.9286, 0.5332], ["Ga", 0.3366, 0.0211, 0.8149], ["O", 0.1983, 0.9225, 0.8117], ["O", 0.0992, 0.698, 0.8441], ["Ga", 0.0684, 0.2696, 0.5912], ["B", 0.4686, 0.3267, 0.937], ["B", 0.5268, 0.8895, 0.9383], ["Ga", 0.4008, 0.0702, 0.739], ["Ga", 0.3748, 0.4926, 0.4567], ["O", 0.8643, 0.4056, 0.4179], ["O", 0.1822, 0.2564, 0.4492], ["Ga", 0.6968, 0.2465, 0.947], ["O", 0.2103, 0.7434, 0.655], ["O", 0.7292, 0.6465, 0.6299], ["O", 0.6327, 0.2906, 0.4454], ["B", 0.5136, 0.2954, 0.4384], ["O", 0.6576, 0.7852, 0.4483], ["O", 0.9722, 0.4742, 0.9474], ["O", 0.0784, 0.7566, 0.9622], ["O", 0.0076, 0.5495, 0.727], ["B", 0.0321, 0.4982, 0.6941], ["O", 0.233, 0.8263, 0.4585], ["B", 0.1382, 0.6674, 0.9433], ["Ga", 0.1416, 0.0111, 0.7129], ["O", 0.8784, 0.9014, 0.4081], ["O", 0.9614, 0.2762, 0.9687], ["O", 0.3859, 0.7036, 0.6202], ["B", 0.2893, 0.6726, 0.6382], ["Ga", 0.0812, 0.8032, 0.8073], ["O", 0.0746, 0.1893, 0.5113], ["Ga", 0.763, 0.7672, 0.9496], ["O", 0.1225, 0.1412, 0.9946], ["B", 0.836, 0.7808, 0.692], ["N", 0.8808, 0.8743, 0.971], ["O", 0.2386, 0.549, 0.4367], ["B", 0.026, 0.4197, 0.6371], ["Ga", 0.0994, 0.8802, 0.4833], ["Ga", 0.8539, 0.9793, 0.4513], ["O", 0.2751, 0.5489, 0.6436], ["O", 0.5747, 0.3046, 0.922], ["O", 0.5819, 0.4555, 0.536], ["O", 0.9658, 0.3099, 0.6348], ["O", 0.9296, 0.5336, 0.5802], ["B", 0.4577, 0.9888, 0.8813], ["O", 0.3114, 0.2313, 0.7388], ["O", 0.6814, 0.1686, 0.5168], ["O", 0.036, 0.3223, 0.8574], ["B", 0.0964, 0.0316, 0.6047], ["N", 0.834, 0.007, 0.8773], ["O", 0.6917, 0.7188, 0.5321], ["O", 0.9795, 0.0656, 0.9234], ["B", 0.0406, 0.2129, 0.8436], ["O", 0.8413, 0.1493, 0.4457], ["O", 0.4649, 0.3999, 0.4222], ["N", 0.7138, 0.9675, 0.4797], ["O", 0.3706, 0.3258, 0.9149], ["O", 0.0122, 0.6946, 0.6077], ["B", 0.6146, 0.772, 0.5554], ["O", 0.239, 0.1534, 0.7968], ["O", 0.034, 0.5282, 0.4429], ["O", 0.5095, 0.9012, 0.4817], ["B", 0.0047, 0.2894, 0.5171], ["B", 0.6208, 0.882, 0.4691], ["O", 0.3172, 0.181, 0.5369], ["O", 0.9771, 0.1767, 0.8125], ["Ga", 0.9346, 0.5653, 0.9069], ["Ga", 0.1812, 0.0819, 0.5349], ["O", 0.7917, 0.4246, 0.5449], ["O", 0.8801, 0.8088, 0.7262], ["N", 0.1114, 0.1542, 0.6888], ["B", 0.5066, 0.9552, 0.5735], ["O", 0.1032, 0.3931, 0.6969], ["Ga", 0.7114, 0.5595, 0.5252], ["Ga", 0.231, 0.2669, 0.6927], ["O", 0.1313, 0.3001, 0.7659], ["Ga", 0.4234, 0.4202, 0.5356], ["B", 0.4856, 0.7719, 0.6105], ["O", 0.3909, 0.925, 0.4136], ["Ga", 0.9925, 0.2631, 0.6858], ["O", 0.1374, 0.4059, 0.6201]]}, "structure_after_r2scan": {"lattice_angstrom": [[11.355, 0.0, 0.0], [0.0, 11.355, 0.0], [0.0, 0.0, 36.261]], "sites_fractional": [["Ga", 0.9876, 0.9942, 0.3807], ["In", 0.2126, 0.2159, 0.3913], ["Ga", 0.986, 0.4746, 0.3916], ["In", 0.2753, 0.7784, 0.4017], ["Ga", 0.5118, 0.0126, 0.3899], ["In", 0.7634, 0.2391, 0.3995], ["Ga", 0.5309, 0.4965, 0.3818], ["In", 0.748, 0.7623, 0.3922], ["P", 0.1109, 0.3687, 0.352], ["P", 0.3831, 0.1328, 0.3532], ["P", 0.1242, 0.8639, 0.3539], ["P", 0.3844, 0.6283, 0.357], ["P", 0.6315, 0.3549, 0.3497], ["P", 0.8758, 0.1304, 0.3479], ["P", 0.6099, 0.8729, 0.3507], ["P", 0.8913, 0.6289, 0.3562], ["Ga", 0.997, 0.2493, 0.3118], ["In", 0.2525, 0.9995, 0.3143], ["Ga", 0.0028, 0.7465, 0.3144], ["In", 0.2502, 0.5023, 0.3157], ["Ga", 0.4991, 0.2503, 0.3125], ["In", 0.7446, 0.9969, 0.3125], ["Ga", 0.4968, 0.747, 0.3138], ["In", 0.7562, 0.5031, 0.315], ["P", 0.1144, 0.125, 0.274], ["P", 0.3856, 0.375, 0.274], ["P", 0.1144, 0.625, 0.274], ["P", 0.3856, 0.875, 0.274], ["P", 0.6144, 0.125, 0.274], ["P", 0.8856, 0.375, 0.274], ["P", 0.6144, 0.625, 0.274], ["P", 0.8856, 0.875, 0.274], ["Ga", 0.0, 0.0, 0.2349], ["In", 0.25, 0.25, 0.2349], ["Ga", 0.0, 0.5, 0.2349], ["In", 0.25, 0.75, 0.2349], ["Ga", 0.5, 0.0, 0.2349], ["In", 0.75, 0.25, 0.2349], ["Ga", 0.5, 0.5, 0.2349], ["In", 0.75, 0.75, 0.2349], ["P", 0.1144, 0.375, 0.1957], ["P", 0.3856, 0.125, 0.1957], ["P", 0.1144, 0.875, 0.1957], ["P", 0.3856, 0.625, 0.1957], ["P", 0.6144, 0.375, 0.1957], ["P", 0.8856, 0.125, 0.1957], ["P", 0.6144, 0.875, 0.1957], ["P", 0.8856, 0.625, 0.1957], ["Ga", 0.0, 0.25, 0.1566], ["In", 0.25, 0.0, 0.1566], ["Ga", 0.0, 0.75, 0.1566], ["In", 0.25, 0.5, 0.1566], ["Ga", 0.5, 0.25, 0.1566], ["In", 0.75, 0.0, 0.1566], ["Ga", 0.5, 0.75, 0.1566], ["In", 0.75, 0.5, 0.1566], ["P", 0.1144, 0.125, 0.1174], ["P", 0.3856, 0.375, 0.1174], ["P", 0.1144, 0.625, 0.1174], ["P", 0.3856, 0.875, 0.1174], ["P", 0.6144, 0.125, 0.1174], ["P", 0.8856, 0.375, 0.1174], ["P", 0.6144, 0.625, 0.1174], ["P", 0.8856, 0.875, 0.1174], ["Ga", 0.0017, 0.999, 0.0796], ["In", 0.2515, 0.2481, 0.0778], ["Ga", 0.0014, 0.5022, 0.0792], ["In", 0.2528, 0.7446, 0.0757], ["Ga", 0.5012, 0.998, 0.078], ["In", 0.7488, 0.2515, 0.0797], ["Ga", 0.4954, 0.5055, 0.0795], ["In", 0.7514, 0.7499, 0.0778], ["P", 0.1274, 0.3936, 0.0405], ["P", 0.3775, 0.1102, 0.0366], ["P", 0.1109, 0.8758, 0.0384], ["P", 0.3905, 0.6162, 0.0341], ["P", 0.613, 0.3827, 0.0428], ["P", 0.8804, 0.1204, 0.0423], ["P", 0.6274, 0.8883, 0.0389], ["P", 0.8834, 0.6178, 0.0366], ["Ga", 0.0172, 0.2445, 0.016], ["In", 0.2326, 0.9975, 0.9924], ["Ga", 0.9668, 0.7751, 0.0029], ["In", 0.2732, 0.475, 0.9895], ["Ga", 0.5077, 0.2424, 0.0093], ["In", 0.7587, 0.0137, 0.9932], ["Ga", 0.5247, 0.7472, 0.0041], ["In", 0.7248, 0.5126, 0.9989], ["O", 0.4387, 0.1938, 0.4379], ["Ga", 0.9654, 0.1752, 0.7593], ["Ga", 0.6638, 0.9022, 0.8731], ["B", 0.9357, 0.4029, 0.8407], ["O", 0.9191, 0.5713, 0.4982], ["O", 0.7591, 0.1053, 0.9304], ["O", 0.4453, 0.8721, 0.5974], ["Ga", 0.8804, 0.6269, 0.6239], ["O", 0.5262, 0.6905, 0.5752], ["O", 0.0234, 0.0275, 0.755], ["Ga", 0.6185, 0.614, 0.4523], ["Ga", 0.0343, 0.1638, 0.4571], ["N", 0.9565, 0.5222, 0.655], ["B", 0.4303, 0.1388, 0.5588], ["N", 0.1132, 0.1279, 0.5908], ["O", 0.1642, 0.5045, 0.496], ["O", 0.5085, 0.1373, 0.709], ["O", 0.4363, 0.9568, 0.9164], ["Ga", 0.9703, 0.4101, 0.7573], ["O", 0.9577, 0.3119, 0.4836], ["B", 0.1912, 0.5137, 0.5339], ["B", 0.9938, 0.7927, 0.7282], ["O", 0.4135, 0.0085, 0.7755], ["O", 0.9112, 0.7607, 0.6564], ["O", 0.3769, 0.3444, 0.4901], ["O", 0.7218, 0.5082, 0.4739], ["Ga", 0.8866, 0.4543, 0.4645], ["O", 0.9245, 0.4138, 0.8037], ["B", 0.2397, 0.4065, 0.6415], ["O", 0.0709, 0.8452, 0.7015], ["Ga", 0.3152, 0.2026, 0.472], ["O", 0.6402, 0.0701, 0.4145], ["Ga", 0.3712, 0.9272, 0.4639], ["B", 0.901, 0.4312, 0.5554], ["O", 0.8839, 0.2791, 0.7308], ["B", 0.0707, 0.7239, 0.8781], ["O", 0.8942, 0.4857, 0.8635], ["B", 0.5842, 0.1618, 0.6852], ["Ga", 0.0527, 0.1597, 0.9449], ["B", 0.8474, 0.9012, 0.8465], ["O", 0.0727, 0.1029, 0.8557], ["B", 0.152, 0.5121, 0.4582], ["O", 0.1577, 0.9849, 0.9376], ["O", 0.6298, 0.159, 0.987], ["B", 0.8395, 0.0536, 0.9063], ["O", 0.764, 0.8161, 0.8431], ["Ga", 0.0542, 0.0209, 0.8081], ["O", 0.4852, 0.2488, 0.56], ["O", 0.5226, 0.9438, 0.856], ["O", 0.1933, 0.3556, 0.9552], ["O", 0.125, 0.5801, 0.5568], ["Ga", 0.6543, 0.2837, 0.5468], ["O", 0.638, 0.5991, 0.4021], ["O", 0.039, 0.753, 0.76], ["O", 0.7165, 0.7497, 0.6784], ["O", 0.4573, 0.8377, 0.9677], ["O", 0.7113, 0.2418, 0.5941], ["O", 0.0686, 0.109, 0.4069], ["B", 0.8915, 0.372, 0.9554], ["O", 0.6213, 0.8536, 0.9242], ["B", 0.6626, 0.7149, 0.6446], ["N", 0.9891, 0.34, 0.5513], ["Ga", 0.7341, 0.982, 0.5327], ["O", 0.5053, 0.0467, 0.5655], ["O", 0.4362, 0.3395, 0.9729], ["O", 0.9962, 0.7574, 0.4738], ["O", 0.55, 0.7473, 0.6397], ["O", 0.768, 0.3735, 0.9577], ["N", 0.0626, 0.9188, 0.6157], ["O", 0.2675, 0.0402, 0.6999], ["O", 0.2887, 0.0492, 0.4839], ["Ga", 0.6836, 0.1215, 0.4652], ["B", 0.2411, 0.2966, 0.9276], ["Ga", 0.1968, 0.0567, 0.8895], ["Ga", 0.0741, 0.7859, 0.6463], ["N", 0.3261, 0.0215, 0.8623], ["O", 0.8646, 0.9549, 0.558], ["O", 0.076, 0.6337, 0.9063], ["O", 0.2843, 0.4581, 0.5504], ["O", 0.8118, 0.6691, 0.9153], ["Ga", 0.008, 0.8921, 0.9336], ["B", 0.9626, 0.681, 0.5007], ["Ga", 0.9933, 0.8639, 0.5682], ["O", 0.1704, 0.2062, 0.9127], ["O", 0.6132, 0.8744, 0.5566], ["B", 0.0151, 0.6282, 0.5654], ["O", 0.0146, 0.9988, 0.4687], ["O", 0.05, 0.8363, 0.8882], ["O", 0.2828, 0.3049, 0.6566], ["O", 0.9772, 0.7184, 0.5373], ["O", 0.9438, 0.9034, 0.8227], ["B", 0.6862, 0.2168, 0.6267], ["B", 0.1983, 0.2227, 0.7663], ["O", 0.2186, 0.6088, 0.9552], ["O", 0.4757, 0.5976, 0.4728], ["N", 0.6682, 0.1887, 0.6615], ["O", 0.6502, 0.669, 0.9792], ["O", 0.1203, 0.9225, 0.5344], ["Ga", 0.3068, 0.0124, 0.8114], ["O", 0.1728, 0.91, 0.8078], ["O", 0.0819, 0.6837, 0.8435], ["Ga", 0.0494, 0.2749, 0.5942], ["B", 0.4505, 0.3133, 0.9352], ["B", 0.505, 0.8807, 0.9364], ["Ga", 0.3767, 0.0839, 0.7349], ["Ga", 0.3844, 0.4774, 0.4593], ["O", 0.8634, 0.3956, 0.4155], ["O", 0.1823, 0.2516, 0.4469], ["Ga", 0.6792, 0.2363, 0.9451], ["O", 0.1866, 0.679, 0.6539], ["O", 0.7251, 0.6506, 0.6191], ["O", 0.6316, 0.2741, 0.4467], ["B", 0.5161, 0.2851, 0.4358], ["O", 0.6676, 0.7736, 0.4482], ["O", 0.951, 0.4686, 0.9468], ["O", 0.0642, 0.7501, 0.9606], ["O", 0.9623, 0.5325, 0.7266], ["B", 0.9857, 0.4979, 0.6918], ["O", 0.2405, 0.8235, 0.4588], ["B", 0.1244, 0.6602, 0.9425], ["Ga", 0.1056, 0.9986, 0.7096], ["O", 0.8784, 0.899, 0.4069], ["O", 0.9447, 0.2676, 0.9662], ["O", 0.361, 0.6887, 0.6164], ["B", 0.2818, 0.6308, 0.6365], ["Ga", 0.0598, 0.7875, 0.8069], ["O", 0.0828, 0.1842, 0.5121], ["Ga", 0.7463, 0.7631, 0.948], ["O", 0.1114, 0.1376, 0.9914], ["B", 0.8329, 0.7661, 0.6852], ["N", 0.8659, 0.8683, 0.9692], ["O", 0.2499, 0.5264, 0.4365], ["B", 0.0195, 0.4134, 0.6459], ["Ga", 0.1059, 0.8734, 0.4848], ["Ga", 0.8646, 0.9665, 0.4525], ["O", 0.2984, 0.5077, 0.6421], ["O", 0.5559, 0.2906, 0.9198], ["O", 0.5735, 0.4269, 0.5357], ["O", 0.9436, 0.3101, 0.6349], ["O", 0.9211, 0.537, 0.5734], ["B", 0.431, 0.9745, 0.8779], ["O", 0.2812, 0.2286, 0.7384], ["O", 0.6902, 0.1499, 0.5189], ["O", 0.9874, 0.3011, 0.8572], ["B", 0.0874, 0.0302, 0.6097], ["N", 0.8092, 0.9894, 0.8749], ["O", 0.6828, 0.6913, 0.5309], ["O", 0.9557, 0.0532, 0.9205], ["B", 0.0025, 0.1941, 0.8421], ["O", 0.8452, 0.1374, 0.4456], ["O", 0.4751, 0.3963, 0.4221], ["N", 0.7237, 0.9537, 0.4805], ["O", 0.3522, 0.3066, 0.9132], ["O", 0.0063, 0.7055, 0.5976], ["B", 0.6075, 0.7439, 0.5551], ["O", 0.2038, 0.143, 0.7942], ["O", 0.0442, 0.5056, 0.4399], ["O", 0.5187, 0.8904, 0.4803], ["B", 0.0084, 0.2812, 0.5171], ["B", 0.6309, 0.8698, 0.4694], ["O", 0.3174, 0.1396, 0.5488], ["O", 0.9452, 0.1567, 0.81], ["Ga", 0.9168, 0.5583, 0.906], ["Ga", 0.1701, 0.0776, 0.5423], ["O", 0.7878, 0.41, 0.5431], ["O", 0.8757, 0.7848, 0.7202], ["N", 0.064, 0.1327, 0.6832], ["B", 0.5132, 0.9294, 0.5744], ["O", 0.0538, 0.3885, 0.687], ["Ga", 0.6932, 0.5332, 0.5242], ["Ga", 0.2151, 0.1998, 0.6865], ["O", 0.0937, 0.2879, 0.762], ["Ga", 0.4165, 0.384, 0.5383], ["B", 0.4698, 0.7448, 0.6083], ["O", 0.3956, 0.9205, 0.4128], ["Ga", 0.954, 0.2483, 0.6834], ["O", 0.1255, 0.4005, 0.6229]]}, "definitions": "The barrier for holes is the channel's valence edge less the insulator's, and that for electrons is the insulator's conduction edge less the channel's. By our own rule, the glass's valence edge passes over one filled level for every 20 anions, which in oxides usually puts it 0.2 to 0.7 eV under the highest, and with nitrogen can put it further. Its conduction edge passes over up to as many empty levels that are spread over fewer than ten atoms.", "run_times": ["r²SCAN and HSE06 on the channel's crystal in our DFT code (8 atoms): 85 s on 16 vCPUs (Intel Xeon).", "melt, quench and vibrations of the glass with PET-MAD, 6 runs (131 atoms): 3,171 to 3,318 s each on 4 vCPUs (AMD EPYC).", "r²SCAN relaxation of the glass in our DFT code, 6 runs (131 atoms): 313 to 1,326 s each on 16 vCPUs (Intel Xeon).", "levels of the glass in our DFT code, once with HSE06 and twice with dielectric-dependent PBE0, 6 runs (131 atoms): 345 to 1,066 s each on 16 vCPUs (AMD EPYC, Intel Xeon).", "melt and quench of the insulator on the channel with PET-MAD, 10 runs (265 atoms): 756 to 1,950 s each on 16 vCPUs (AMD EPYC, Intel Xeon).", "r²SCAN relaxation of the stack in our DFT code, 10 runs (265 atoms): 202 to 1,606 s each on 16 vCPUs (AMD EPYC, Intel Xeon)."]}